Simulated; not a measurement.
{"film": "Ru", "face": "Ru(10-11)", "precursor": "Ru(EtCp)(dmpd)", "co_reactants": ["H2"], "abbreviations": {"dmpd": "2,4-dimethylpentadienyl, C7H11", "Hdmpd": "2,4-dimethyl-1,3-pentadiene, C7H12", "EtCpH": "1-ethylcyclopentadiene, C7H10", "EtCp": "ethylcyclopentadienyl, C7H9"}, "about": "A calculated cycle of thermal atomic layer deposition (ALD), in growth on one face of the film itself, so it says nothing of nucleation on another material. Its values are calculated, and use a measurement only where they say so. The precursor and the process may never have been tried, and volatility wasn't calculated. * marks an adsorbed species, (g) a gas and (s) a solid. Formulas show which atoms are joined, and no multiple bonds.", "caveat": "In rev-vdW-DF2's tests of this slab with Cl, CO and an adatom, a finer k-mesh than the energies' moved an energy of adsorption by up to 0.02 eV (1.0%), a wider cell (where the site was the same) by 0.008 eV (0.4%), and more held layers by 0.09 eV (4.8%), where the percentages are of those energies' mean size.", "series": ["Thermal ALD on Ru(10-11) with H2, in which the metal's precursor changes", "Thermal ALD on Ru(10-11) from Ru(EtCp)(dmpd), in which the co-reactant changes", "Thermal ALD from Ru(EtCp)(dmpd) and H2, in which the film or its face changes"], "conditions": "Ru(EtCp)(dmpd) at 10 Pa for 2 s, then H2 at 100 Pa for 10 s, each followed by 5 s in vacuum.", "method": {"slab": "The slab was cut from the crystal at rev-vdW-DF2's lattice (a = 2.711, c = 4.276 Å), and is 6.5 Å thick, with its lowest 50% of atoms held. In rev-vdW-DF2 its surface energy is 10% above that of the lowest face that was tried, (0001).", "dft": "Plane-wave PAW DFT in our DFT code. Each adsorbed fragment and each step was calculated alone on a slab about 11 to 14 Å wide. Learned potentials proposed poses and paths, and rev-vdW-DF2 gave the structures and the adsorbates' harmonic vibrations. r²SCAN+rVV10, optB88-vdW and RPBE are single points on those. optB88-vdW is close kin to rev-vdW-DF2, so their agreement shows little. RPBE has no dispersion, and can leave a molecule unbound on those structures, which acts as a false barrier to its landing, so its kinetics means little for bulky precursors.", "network": "The steps were listed by rule: the loss of each ligand, the scissions of small fragments, chosen transfers of H and of ligands, and the ways to volatile products. A step outside that list may be faster. A metal complex or silane that any of our cycles doses is taken only in the pose in which it lands, even where a step makes it on the face. Some have a form that is lower by 0.2 to about 2 eV, so such a step can be far too slow. A larger ligand breaks down only by the one or two routes that a rough search with the learned potential PET-MAD found easiest, and takes H in one order. That choice matters: for one Ru precursor, adding other cycles' carbon fragments cut the growth 7 to 600 times, and the precursor's own deposition thousands of times.", "rates": "Harmonic transition-state theory, on the adsorbates' own modes less a saddle's lowest, with those under 50 cm⁻¹ raised to that, and ideal gases with their full entropy. There's no tunnelling, and equivalent paths count once. Diffusion and a molecule's landing in its adsorbed state are assumed to have no barrier. An atom joins or leaves a solid, with no barrier, as a bare adatom. On a flat face a lone one usually lies well above the solid, so the last ligand may leave more easily at a real step or island. A metal atom can also do so with one of the face's O, as at a kink, and in a further run with one halogen. Either can give etching, which may or may not be real. Where DFT's layers of a compound film's own elements, or of Al or Zn, gather into islands, atoms also pass straight between those and the solids, which can speed etching as well as growth, though a step's values are a lone adatom's. Other atoms first have to leave theirs.", "simulation": "Our own mean-field rate equations, with 15 sites a nm² and nothing fitted to measurements, ran from the clean face for up to 100 cycles. Residues can go on building up for thousands, so even a growth that isn't marked as still changing may later fall, or stop. By-products never return, one with a metal, Si or B but no C or H leaves no faster than its vapour pressure in that functional allows (where it isn't also a reactant, and the calculated solids and 100 Pa of O2 can make it up; RPBE's is often many powers of ten above the others', and can give false etching), and the face keeps its structure. In a cycle, residues stay on top and block the face, and a solid that their chemical potentials favour is only noted. The precursor was also run by itself, on the steps that all its cycles on this face share, and once more with its metal's carbides, nitrides, oxides and phosphides free to grow and one atomic layer of the film within reach. Any carbon of its own can also become graphite, with no barrier, in a third such run, and in no other. In those three its own O, and its N except on a nitride, are crowded as its other fragments are. No other solid has a surface of its own, so the model can miss the growth of an oxide that ends a real window. The cycles ended sooner only where they repeated exactly, or were very slow to integrate. Any others are marked as still changing if their deposit varied by over 5% plus 0.005 atoms a nm² in the last 30, unless they swing. A swing's mean can depend on the time steps. Bare foreign adatoms that are under 1e-20 a site name no solid, unless the face also holds islands of them, or bare carbon chains.", "crowding": "A fragment's binding weakens as in DFT's layers of it, or of one with the same two or more atoms other than H, and steeply beyond the densest, which a small cell can make too sharp for a large ligand. Any other, and NH3, is raised by the layer's spreading pressure times its van der Waals footprint, and if it's volatile by at most its binding. Any attraction in DFT's layers is left out, unless single atoms gather into islands. A gas with a calculated vapour pressure counts as volatile above 1e-4 Pa, a sharp switch that can itself start or stop the growth. Only this cycle's own layers lend their curves, so another cycle on this face may crowd the same fragment differently. A molecule that may lie on top of the layer takes almost no room, so one that evaporates slowly can pile up past a layer. A metal complex's saddle is raised as its reactants are, and any other by the mean of its two sides. There are no hydrogen bonds between unlike species, so NH3 and H2O are hindered too much. In 5678 of our rev-vdW-DF2 calculations of a fragment or a saddle in a layer of another, made after this rule was chosen, the mean rise was 0.52 eV, and 0.80 eV by this rule, whose mean error was 0.50 eV (77% of the rises' mean size). 40% of those layers were of O, CO, Cl or F, and 75% on pure metals. A full layer can jam, since a step's products need their whole size in it, which can give a false lack of growth. Growth can be very sensitive to those sizes: making one residue 7% smaller cut one cycle's a hundredfold, and giving fragments that differ only in H their own sizes, in place of one, moved some onsets by over 200 K, in several functionals alike. The model also assumes that H crowds only H, that bare metal atoms crowd only each other, that a co-reactant's own O, N, halogen, Si, B, Al or Zn species crowd only each other (but for O beside a halide or oxide precursor), and that all the rest crowd each other. In DFT's layers those groups do crowd each other. The assumption stands in for a real layer's defects and for reactions on top of it, so the groups' amounts can add up to more than a real face holds. One further run has a single group. Where a layer was calculated in two cells, and its lone fragment binds more strongly in the wider one than in the narrower, that gain is left out, as is any smaller repulsion."}, "checks_against_measurements": ["This model missed our pass mark against published processes (70% of each outcome right, and temperatures within 50 K, better than guessing their median and 75% in order). So did an earlier version, whose cases guided its changes. It ran at its own doses, on flat faces, and is fitted to no case, but wasn't built blind to any. Growth counted, self-limited or not, at any temperature that the paper tried, unless one foreign solid stayed favoured. The figures are rev-vdW-DF2's. Its new cases are too few for a pass. Of 6 processes that grew the metal, it grew it in 3, but all of those are just old cases with one more dose. In 6 that grew an oxide or a nitride, it grew no metal, but nothing else either. For 7 precursors, its temperatures of decomposition were a mean 219 K from the published ones (42% of the absolute temperature; +162 K with its sign), or 120 K (23%; +40 K) if their carbon can become graphite, against 85 K for guessing their median. Many of the published ones are only upper bounds, and one is disputed. On the old cases, which are no test of the changes, it grew the metal in 19 of the 24 that did (RPBE in 4, and rev-vdW-DF2 in 2 if every adsorbate crowds every other), and wrongly in 3 of the 11 that didn't. It was off by 78 K (16%; +58 K) in 18 lowest reported temperatures of growth, against 47 K for guessing, and by 267 K (50%; +255 K) in 8 of decomposition, or 126 K (24%; +37 K) with graphite, against 86 K. Temperatures outside 50 to 650 °C count as those ends, and without graphite 9 of the 15 precursors didn't decompose below 650 °C. Most of the processes that grew the metal burn the ligands of Ru, Rh or Ir, and none confirms the model's growth from a chloride, or of a silicide or an aluminide.", "The model also missed our pass mark on published processes for Co, Cu, Ni, Pt, W and four nitrides, with no silicide or aluminide among them. They were listed beforehand, but the model was then changed after runs on closely related cycles, and a few weren't calculated. In rev-vdW-DF2 it grew the metal in 13 of 15 that did (7 if every adsorbate crowds every other, and 4 in RPBE), though two of those were only a Cu precursor's own decomposition. The count stayed at 13 until more of nitrogen's steps were added, which made it 14, but that came after these results had been seen, so the gain is no test. It grew the metal in just 2 of 12 more that had been set aside as poorer tests. It grew a conducting nitride in 2 of 10 that did, and only from 450 °C. Of 28 that gave an oxide, another nitride or nothing, it wrongly grew the conductor in 11 (4 with that crowding), and nothing in 14. With O₂ or O₃ as the only co-reactant, all 12 processes of Co, Cu, Ni and W really gave oxides, but it gave the metal in 7. It was off by a mean 122 K (23% of the absolute temperature; +89 K with its sign) in 11 lowest reported temperatures of growth, most of all on the nitrides, against 79 K for guessing their median. In 11 temperatures of decomposition, many only bounds and none on Cu or Ni, it was off by 264 K (51%; +264 K), or 135 K (26%; +84 K) with graphite, against 66 K. Those figures count as 650 °C the 2 that didn't grow below that, and the 7 that didn't decompose (1 with graphite).", "Against the tabulated enthalpies of 26 whole reactions of 12 precursors (halides, carbonyls and RuO₄), for each molecule of precursor, the mean absolute error was 1.57 eV (47% of the mean size) in rev-vdW-DF2, 1.59 (47%) in r²SCAN+rVV10, 1.94 (57%) in optB88-vdW and 1.76 (52%) in RPBE. Every one was too far uphill in every method, so the methods' spread doesn't show this error. VASP repeated three of them in all but RPBE, and was a further 0.05 to 0.36 eV uphill (2% to 13% of the error). In rev-vdW-DF2, 93 differences between them of over 0.3 eV (5.1 on average) were 15% off, and 95% had the right sign. So rev-vdW-DF2 missed our pass mark (0.5 eV and 15%). For 3 that burn two precursors' ligands, the mean absolute error was 5.53 eV (8.9% of the mean size) in rev-vdW-DF2, 4.46 (7.1%) in r²SCAN+rVV10, 5.67 (9.1%) in optB88-vdW and 4.88 (7.8%) in RPBE. So rev-vdW-DF2 missed our pass mark (the same).", "Against 15 barriers of small molecules on Ru, Rh, Ir and NiAl, derived from measurements (three are those of functionals that match molecular beams, one of them RPBE), the mean absolute error was 0.41 eV (46% of the mean size) in rev-vdW-DF2, 0.50 (55%) in r²SCAN+rVV10, 0.35 (39%) in optB88-vdW and 0.16 (18%) in RPBE. On average rev-vdW-DF2 put the 7 from the gas 0.56 eV (77%) too low, the 5 splittings on the surface 0.29 eV (31%) too low and the 3 recombinations 0.28 eV (22%) too high. In rev-vdW-DF2, 29 differences between them of over 0.2 eV (0.87 on average) were 58% off, and 86% had the right sign. So rev-vdW-DF2 missed our pass mark (0.2 eV and 25%, with differences under 50% off and 85% right in sign). RPBE met it. Trends between faces are barely tested. No measured case had a halogen, a precursor or a large ligand, or was on Mo or a silicide.", "Against 9 binding energies of H, O and small molecules on Ru, Rh and Ir, derived from measurements, the mean absolute error was 0.33 eV (29% of the mean size) in rev-vdW-DF2, 0.49 (43%) in r²SCAN+rVV10, 0.33 (29%) in optB88-vdW and 0.29 (25%) in RPBE. In rev-vdW-DF2, all of them were too strong. RPBE's error is mostly that of NH₃ and two alkanes, which it binds too weakly or not at all. In rev-vdW-DF2, 7 differences between them of over 0.2 eV (0.61 on average) were 25% off, and 100% had the right sign. So rev-vdW-DF2 missed our pass mark (0.2 eV and 25%, with differences under 50% off and 85% right in sign). Trends between faces are barely tested. No measured case had a halogen, a precursor or a large ligand, or was on Mo or a compound."], "this_network": {"fragments": 78, "steps": {"with a saddle": 93, "with no saddle on their lowest proposed path": 2, "with an estimated top": 6}, "layers": 8}, "how_steps_are_given": "Each functional's list is the reaction energy and the barrier (electronic, in eV), and log10 of the rate constant per second at 200, 300 and 400 °C. All are for the bare face, and count from reactants that lie apart, so crowding changes them. A rate is the constant times each reactant's coverage, and a landing's is for one site at its dose's pressure. The bonds and the prefactor are rev-vdW-DF2's, and the prefactor goes with the electronic barrier at 300 °C. The lists of fastest steps rank only scissions, chosen transfers and desorption, and not additions or most other reverse steps, which may be faster.", "cycle": {"simulation": "rev-vdW-DF2's at 400 °C", "outcome": "no growth of Ru, with solid C favoured", "route": "A closed route for one unit of film, which doesn't run at any useful rate. It's pieced together from the commonest steps in any of that simulation's cycles, with a preference for taking up a co-reactant and for ordinary by-products.", "net": {"reaction": "Ru(EtCp)(dmpd)(g) + 4 H2(g) → Ru(s) + 7 C2H4(g)", "electronic energy, and free energy at 200, 300 and 400 °C with each gas at 1 bar, in eV": {"rev-vdW-DF2": [2.35, 0.28, -0.22, -0.69], "r²SCAN+rVV10": [2.52, 0.45, -0.05, -0.52], "optB88-vdW": [2.12, 0.05, -0.45, -0.92], "RPBE": [0.84, -1.23, -1.73, -2.2]}, "agreement": "The functionals agree on the sign at 300 °C, where they differ by up to 1.68 eV, or 274% of its mean size.", "by_other_methods": {"about": "Enthalpy at 298 K, partly from measurement. The gases and the solid's free atoms are in each method, in Gaussians, with rev-vdW-DF2's vibrations. The atoms condense by their elements' measured enthalpies of sublimation (CRC Handbook, 2000), and a compound forms from its elements in rev-vdW-DF2. It has no spin–orbit coupling, whose lowering of a heavy atom would put deposition further downhill. No rate or simulation uses it. Against the tabulated enthalpies of 12 reductions of gaseous halides and oxides by H₂, the mean absolute error was 0.46 eV (20% of the mean size) in ωB97M-V, 0.55 (23%) in ωB97M(2) and 0.35 (15%) in CCSD(T). So ωB97M-V missed our pass mark (0.5 eV and 15%). On the 26 reactions by which the slabs' methods were checked, the mean absolute error was 0.72 eV (21% of the mean size) in ωB97M-V, 0.85 (25%) in ωB97M(2) and 0.32 (9.4%) in CCSD(T). On the 3 that burn ligands, the mean absolute error was 1.68 eV (2.7% of the mean size) in ωB97M-V, 1.68 (2.7%) in ωB97M(2) and 0.32 (2.1%) in CCSD(T) (on the 1 that gave a value). No scored case had Rh or Ir.", "enthalpy_at_25_°C_eV": {"CCSD(T)": 2.44, "ωB97M-V": 2.06, "ωB97M(2)": 3.0}}}, "doses": [{"dose": "Ru(EtCp)(dmpd)", "sum": "Ru(EtCp)(dmpd)(g) → Ru(s) + CCHCHCC* + 9/4 CCHCHC* + 27/4 H2(g)", "steps": [{"step": "Ru(EtCp)(dmpd)(g) → Ru(EtCp)(dmpd)*", "rev-vdW-DF2": [-1.8, 0.0, 3.7, 3.6, 3.6], "r²SCAN+rVV10": [-2.29, 0.0, 3.7, 3.6, 3.6], "optB88-vdW": [-1.74, 0.0, 3.7, 3.6, 3.6], "RPBE": [0.75, 0.75, -8.8, -7.5, -6.5]}, {"step": "Ru(EtCp)(dmpd)* → Ru(cyclo[C(CHCH3)CHCHCHCH])(dmpd)* + H*", "rev-vdW-DF2": [-3.06, 0.34, 10.5, 10.9, 11.2], "r²SCAN+rVV10": [-3.33, 0.36, 10.3, 10.8, 11.1], "optB88-vdW": [-2.86, 0.5, 8.8, 9.5, 10.0], "RPBE": [-1.83, 0.3, 10.9, 11.2, 11.5], "bonds_at_the_saddle": "C–H 1.47 Å", "log10_prefactor": 13.9}, {"step": "Ru(cyclo[C(CHCH3)CHCHCHCH])(dmpd)* → Ru(dmpd)* + cyclo[C(CHCH3)CHCHCHCH]*", "rev-vdW-DF2": [-1.03, 0.37, 9.7, 10.2, 10.6], "r²SCAN+rVV10": [-1.13, 9.2, 9.8, 10.2], "optB88-vdW": [-0.98, 0.45, 8.8, 9.4, 9.9], "RPBE": [-1.15, 9.2, 9.8, 10.2], "bonds_at_the_saddle": "Ru–C 2.52 Å", "log10_prefactor": 13.4}, {"step": "Ru(dmpd)* → Ru* + dmpd*", "note": "Its lowest proposed path had no saddle. Any further barrier is the height of a pose on that path over the lowest one.", "rev-vdW-DF2": [-0.09, 9.2, 9.9, 10.4], "r²SCAN+rVV10": [-0.05, 0.47, 8.6, 9.4, 9.9], "optB88-vdW": [0.02, 0.47, 8.7, 9.4, 10.0], "RPBE": [0.01, 0.58, 7.5, 8.4, 9.1], "log10_prefactor": 13.5}, {"step": "dmpd* → CH3C(CH2)CC(CH2)CH3* + H*", "rev-vdW-DF2": [0.29, 11.2, 11.5, 11.8], "r²SCAN+rVV10": [-0.45, 0.31, 10.9, 11.4, 11.7], "optB88-vdW": [-0.39, 0.34, 10.7, 11.2, 11.5], "RPBE": [-0.42, 0.33, 10.8, 11.2, 11.6], "bonds_at_the_saddle": "C–H 1.63 Å", "log10_prefactor": 14.1}, {"step": "CH3C(CH2)CC(CH2)CH3* → CH3C(CH)CC(CH2)CH3* + H*", "rev-vdW-DF2": [-0.51, 0.24, 11.6, 11.9, 12.2], "r²SCAN+rVV10": [-0.66, 0.24, 11.6, 11.9, 12.1], "optB88-vdW": [-0.36, 0.27, 11.3, 11.7, 11.9], "RPBE": [-0.45, 0.27, 11.3, 11.7, 11.9], "bonds_at_the_saddle": "C–H 1.58 Å", "log10_prefactor": 14.0}, {"step": "CH3C(CH)CC(CH2)CH3* → CH3C(CH)CC(CH)CH3* + H*", "rev-vdW-DF2": [-0.42, 0.43, 10.0, 10.7, 11.1], "r²SCAN+rVV10": [-0.48, 0.47, 9.6, 10.3, 10.8], "optB88-vdW": [-0.37, 0.46, 9.7, 10.4, 10.9], "RPBE": [0.5, 9.3, 10.1, 10.6], "bonds_at_the_saddle": "C–H 1.54 Å", "log10_prefactor": 14.5}, {"step": "CH3C(CH)CC(CH)CH3* → CH3C(C)CC(CH)CH3* + H*", "rev-vdW-DF2": [-0.3, 0.63, 8.2, 9.1, 9.8], "r²SCAN+rVV10": [-0.34, 0.67, 7.8, 8.8, 9.5], "optB88-vdW": [-0.24, 0.67, 7.7, 8.8, 9.5], "RPBE": [-0.24, 0.7, 7.4, 8.5, 9.3], "bonds_at_the_saddle": "C–H 1.66 Å", "log10_prefactor": 14.7}, {"step": "cyclo[C(CHCH3)CHCHCHCH]* → cyclo[C(CHCH2)CHCHCHCH]* + H*", "rev-vdW-DF2": [-0.44, 0.32, 10.7, 11.1, 11.4], "r²SCAN+rVV10": [-0.5, 0.31, 10.8, 11.2, 11.5], "optB88-vdW": [-0.39, 9.7, 10.3, 10.7], "RPBE": [-0.25, 0.45, 9.3, 9.9, 10.4], "bonds_at_the_saddle": "C–H 1.48 Å", "log10_prefactor": 13.9}, {"step": "cyclo[C(CHCH2)CHCHCHCH]* → cyclo[C(CHCH)CHCHCHCH]* + H*", "rev-vdW-DF2": [-0.28, 0.42, 9.8, 10.4, 10.8], "r²SCAN+rVV10": [-0.37, 0.43, 9.7, 10.3, 10.8], "optB88-vdW": [-0.18, 0.47, 9.3, 10.0, 10.5], "RPBE": [-0.22, 0.47, 9.3, 10.0, 10.5], "bonds_at_the_saddle": "C–H 1.63 Å", "log10_prefactor": 14.1}, {"step": "CH3C(C)CC(CH)CH3* → CH3C(C)CH* + CH3CC*", "rev-vdW-DF2": [-0.5, 0.79, 5.6, 7.0, 8.0], "r²SCAN+rVV10": [-0.58, 0.81, 5.4, 6.8, 7.8], "optB88-vdW": [0.89, 4.6, 6.1, 7.2], "RPBE": [-0.58, 0.91, 4.3, 5.9, 7.1], "bonds_at_the_saddle": "C–C 1.92 Å", "log10_prefactor": 13.9}, {"step": "cyclo[C(CHCH)CHCHCHCH]* → cyclo[C(CHC)CHCHCHCH]* + H*", "rev-vdW-DF2": [-0.42, 0.4, 10.0, 10.6, 11.0], "r²SCAN+rVV10": [-0.48, 0.4, 10.1, 10.6, 11.0], "optB88-vdW": [-0.33, 0.46, 9.3, 10.0, 10.5], "RPBE": [-0.38, 0.44, 9.5, 10.2, 10.7], "bonds_at_the_saddle": "C–H 1.61 Å", "log10_prefactor": 14.1}, {"step": "cyclo[C(CHC)CHCHCHCH]* → CHCHCHCHCCHC*", "rev-vdW-DF2": [0.11, 0.82, 5.0, 6.3, 7.3], "r²SCAN+rVV10": [0.05, 0.84, 4.7, 6.1, 7.1], "optB88-vdW": [0.16, 0.9, 4.1, 5.6, 6.7], "RPBE": [0.21, 0.91, 4.0, 5.5, 6.6], "bonds_at_the_saddle": "C–C 1.87 Å", "log10_prefactor": 13.5}, {"step": "CHCHCHCHCCHC* → CCHCHCHCCHC* + H*", "rev-vdW-DF2": [-0.68, 0.22, 12.1, 12.4, 12.6], "r²SCAN+rVV10": [-0.8, 0.2, 12.4, 12.6, 12.7], "optB88-vdW": [-0.57, 0.32, 11.0, 11.5, 11.8], "RPBE": [-0.68, 0.25, 11.8, 12.1, 12.3], "bonds_at_the_saddle": "C–H 1.46 Å", "log10_prefactor": 14.3}, {"step": "CCHCHCHCCHC* → CCHCCHCHCC* + H*", "rev-vdW-DF2": [0.11, 0.89, 5.3, 6.7, 7.8], "r²SCAN+rVV10": [0.07, 0.88, 5.4, 6.8, 7.8], "optB88-vdW": [0.15, 0.95, 4.7, 6.2, 7.3], "RPBE": [0.16, 0.98, 4.3, 5.9, 7.0], "bonds_at_the_saddle": "C–H 1.69 Å", "log10_prefactor": 14.5}, {"step": "CCHCCHCHCC* → CHCCHCHCC* + C*", "rev-vdW-DF2": [-0.64, 0.95, 3.9, 5.6, 6.8], "r²SCAN+rVV10": [-0.74, 0.95, 3.9, 5.6, 6.8], "optB88-vdW": [-0.55, 1.06, 2.8, 4.7, 6.0], "RPBE": [-0.55, 0.97, 3.7, 5.4, 6.6], "bonds_at_the_saddle": "C–C 1.79 Å", "log10_prefactor": 13.9}, {"step": "CHCCHCHCC* → CCHCHCC* + CH*", "rev-vdW-DF2": [-0.53, 0.98, 3.7, 5.5, 6.8], "r²SCAN+rVV10": [-0.61, 1.02, 3.3, 5.2, 6.5], "optB88-vdW": [-0.51, 1.03, 3.2, 5.0, 6.4], "RPBE": [-0.65, 0.9, 4.6, 6.2, 7.4], "bonds_at_the_saddle": "C–C 1.86 Å", "log10_prefactor": 14.1}, {"step": "CH3C(C)CH* → CH3CC* + CH*", "rev-vdW-DF2": [-0.68, 0.59, 7.0, 8.0, 8.8], "r²SCAN+rVV10": [-0.74, 0.63, 6.6, 7.7, 8.5], "optB88-vdW": [-0.68, 0.64, 6.5, 7.6, 8.4], "RPBE": [-0.66, 0.66, 6.3, 7.4, 8.2], "bonds_at_the_saddle": "C–C 1.84 Å", "log10_prefactor": 13.2}, {"step": "CH3CC* → CH3C* + C*", "times": "2", "rev-vdW-DF2": [-0.88, 0.58, 7.5, 8.5, 9.3], "r²SCAN+rVV10": [-1.04, 0.55, 7.8, 8.8, 9.5], "optB88-vdW": [-0.75, 0.69, 6.4, 7.6, 8.5], "RPBE": [-0.71, 0.67, 6.7, 7.8, 8.7], "bonds_at_the_saddle": "C–C 1.88 Å", "log10_prefactor": 13.7}, {"step": "CH3C* → CH2C* + H*", "times": "2", "rev-vdW-DF2": [0.04, 0.61, 7.1, 8.0, 8.7], "r²SCAN+rVV10": [-0.03, 0.6, 7.2, 8.1, 8.8], "optB88-vdW": [0.12, 0.67, 6.4, 7.5, 8.2], "RPBE": [0.21, 0.72, 5.9, 7.1, 7.9], "bonds_at_the_saddle": "C–H 1.66 Å", "log10_prefactor": 13.4}, {"step": "CH2C* → CHC* + H*", "times": "2", "rev-vdW-DF2": [-0.31, 0.39, 10.2, 10.7, 11.1], "r²SCAN+rVV10": [0.37, 10.4, 10.9, 11.2], "optB88-vdW": [-0.2, 0.46, 9.4, 10.0, 10.5], "RPBE": [-0.21, 0.46, 9.4, 10.1, 10.5], "bonds_at_the_saddle": "C–H 1.52 Å", "log10_prefactor": 14.1}, {"step": "C* + H* → CH*", "times": "1/2", "rev-vdW-DF2": [0.12, 1.02, 2.8, 4.7, 6.0], "r²SCAN+rVV10": [0.23, 1.11, 1.9, 4.0, 5.4], "optB88-vdW": [0.03, 1.03, 2.7, 4.6, 5.9], "RPBE": [0.03, 1.0, 3.0, 4.9, 6.2], "bonds_at_the_saddle": "C–H 1.47 Å", "log10_prefactor": 13.7}, {"step": "CH* + C* → CHC*", "times": "5/2", "rev-vdW-DF2": [1.05, 1.58, -3.8, -0.8, 1.3], "r²SCAN+rVV10": [1.2, 1.72, -5.2, -2.0, 0.2], "optB88-vdW": [0.97, 1.55, -3.5, -0.6, 1.4], "RPBE": [0.96, 1.52, -3.1, -0.3, 1.7], "bonds_at_the_saddle": "C–C 1.92 Å", "log10_prefactor": 13.1}, {"step": "2 CHC* → CCHCHC*", "times": "9/4", "rev-vdW-DF2": [-0.2, 1.27, -0.8, 1.6, 3.3], "r²SCAN+rVV10": [-0.11, 1.41, -2.3, 0.4, 2.2], "optB88-vdW": [-0.28, 1.22, -0.3, 2.0, 3.6], "RPBE": [-0.21, 1.32, -1.3, 1.1, 2.9], "bonds_at_the_saddle": "C–C 2.02 Å", "log10_prefactor": 12.8}, {"step": "2 H* → H2*, with no saddle by assumption", "times": "27/4", "note": "Many starts of H2* fell apart as they relaxed on the learned potential PET-MAD, so the simulation lets it split and rejoin with no saddle, beside any path that has one. DFT didn't test that.", "reaction_energy_eV": {"rev-vdW-DF2": 0.81, "r²SCAN+rVV10": 0.92, "optB88-vdW": 0.74, "RPBE": 0.74}}, {"step": "H2* → H2(g)", "times": "27/4", "rev-vdW-DF2": [0.53, 0.53, 9.0, 9.9, 10.5], "r²SCAN+rVV10": [0.68, 0.68, 7.4, 8.6, 9.4], "optB88-vdW": [0.47, 0.47, 9.6, 10.4, 10.9], "RPBE": [0.32, 0.32, 11.3, 11.8, 12.1], "log10_prefactor": 14.6}, {"step": "Ru* → Ru(s)", "reaction_energy_eV": {"rev-vdW-DF2": -0.82, "r²SCAN+rVV10": -0.86, "optB88-vdW": -0.75, "RPBE": -0.7}}]}, {"dose": "H2", "sum": "CCHCHCC* + 9/4 CCHCHC* + 43/4 H2(g) → 7 C2H4(g)", "steps": [{"step": "CCHCHCC* → CCHCHC* + C*", "rev-vdW-DF2": [-1.15, 0.76, 5.2, 6.5, 7.5], "r²SCAN+rVV10": [-1.35, 0.71, 5.7, 7.0, 7.9], "optB88-vdW": [-0.95, 0.93, 3.5, 5.1, 6.3], "RPBE": [-0.91, 0.91, 3.6, 5.2, 6.4], "bonds_at_the_saddle": "C–C 1.83 Å", "log10_prefactor": 13.3}, {"step": "CCHCHC* → 2 CHC*", "times": "13/4", "rev-vdW-DF2": [0.2, 1.47, -1.1, 1.5, 3.4], "r²SCAN+rVV10": [0.11, 1.52, -1.6, 1.1, 3.0], "optB88-vdW": [0.28, 1.5, -1.4, 1.2, 3.1], "RPBE": [0.21, 1.53, -1.7, 1.0, 2.9], "bonds_at_the_saddle": "C–C 2.02 Å", "log10_prefactor": 14.5}, {"step": "H2(g) → H2*", "times": "43/4", "rev-vdW-DF2": [-0.53, 0.0, 5.8, 5.7, 5.7], "r²SCAN+rVV10": [-0.68, 0.0, 5.8, 5.7, 5.7], "optB88-vdW": [-0.47, 0.0, 5.8, 5.7, 5.7], "RPBE": [-0.32, 0.0, 5.8, 5.7, 5.7]}, {"step": "H2* → 2 H*, with no saddle by assumption", "times": "43/4", "note": "Many starts of H2* fell apart as they relaxed on the learned potential PET-MAD, so the simulation lets it split and rejoin with no saddle, beside any path that has one. DFT didn't test that.", "reaction_energy_eV": {"rev-vdW-DF2": -0.81, "r²SCAN+rVV10": -0.92, "optB88-vdW": -0.74, "RPBE": -0.74}}, {"step": "C* + H* → CH*", "times": "1/2", "values": "as above"}, {"step": "CH* + C* → CHC*", "times": "1/2", "values": "as above"}, {"step": "CHC* + H* → CH2C*", "times": "7", "rev-vdW-DF2": [0.31, 0.7, 5.6, 6.9, 7.8], "r²SCAN+rVV10": [0.78, 4.7, 6.2, 7.2], "optB88-vdW": [0.2, 0.66, 6.0, 7.2, 8.1], "RPBE": [0.21, 0.67, 5.9, 7.2, 8.1], "bonds_at_the_saddle": "C–H 1.52 Å", "log10_prefactor": 13.0}, {"step": "CH2C* + H* → CH2CH*", "times": "7", "rev-vdW-DF2": [0.63, 0.8, 4.4, 5.9, 7.0], "r²SCAN+rVV10": [0.71, 0.87, 3.6, 5.3, 6.4], "optB88-vdW": [0.56, 0.75, 4.9, 6.4, 7.4], "RPBE": [0.53, 0.7, 5.4, 6.8, 7.7], "bonds_at_the_saddle": "C–H 1.56 Å", "log10_prefactor": 12.9}, {"step": "CH2CH* + H* → C2H4*", "times": "7", "rev-vdW-DF2": [0.28, 0.62, 6.2, 7.4, 8.2], "r²SCAN+rVV10": [0.34, 0.69, 5.6, 6.8, 7.7], "optB88-vdW": [0.21, 0.62, 6.3, 7.4, 8.2], "RPBE": [0.24, 0.66, 5.9, 7.1, 8.0], "bonds_at_the_saddle": "C–H 1.53 Å", "log10_prefactor": 12.9}, {"step": "C2H4* → C2H4(g)", "times": "7", "rev-vdW-DF2": [1.64, 1.64, -0.6, 2.4, 4.5], "r²SCAN+rVV10": [1.9, 1.9, -3.4, 0.1, 2.6], "optB88-vdW": [1.51, 1.51, 0.8, 3.6, 5.5], "RPBE": [0.77, 0.77, 8.6, 10.1, 11.0], "log10_prefactor": 16.9}]}]}, "competing_reactions": {"fastest_steps_of_each_reactant_and_ligand": {"Ru(EtCp)(dmpd)*": [{"step": "Ru(EtCp)(dmpd)* → Ru(cyclo[C(CHCH3)CHCHCHCH])(dmpd)* + H*", "values": "as above"}, {"step": "Ru(EtCp)(dmpd)* → Ru(EtCp)* + dmpd*", "note": "Its top isn't a converged saddle, but is held where a learned potential's was.", "rev-vdW-DF2": [-3.43, 0.49, 8.2, 9.0, 9.6], "r²SCAN+rVV10": [-3.63, 0.44, 8.8, 9.5, 10.0], "optB88-vdW": [-3.33, 0.52, 8.0, 8.8, 9.4], "RPBE": [-3.06, 0.54, 7.7, 8.7, 9.3], "log10_prefactor": 13.4}, {"step": "Ru(EtCp)(dmpd)* → Ru(CH3C(CH2)CC(CH2)CH3)(EtCp)* + H*", "rev-vdW-DF2": [-3.09, 0.87, 6.5, 7.9, 8.9], "r²SCAN+rVV10": [-3.3, 0.92, 6.0, 7.5, 8.5], "optB88-vdW": [-2.87, 0.96, 5.6, 7.1, 8.2], "RPBE": [-2.33, 0.74, 7.9, 9.0, 9.8], "bonds_at_the_saddle": "C–H 1.60 Å", "log10_prefactor": 15.5}, {"step": "Ru(EtCp)(dmpd)* → Ru(EtCp)(dmpd)(g)", "rev-vdW-DF2": [1.8, 1.8, -1.7, 1.8, 4.1], "r²SCAN+rVV10": [2.29, 2.29, -6.8, -2.5, 0.5], "optB88-vdW": [1.74, 1.74, -1.1, 2.2, 4.6], "RPBE": [-0.75, 0.0, 13.0, 13.1, 13.1], "log10_prefactor": 17.6}], "H2*": [{"step": "H2* → 2 H*", "rev-vdW-DF2": [-0.81, 0.03, 13.0, 13.1, 13.1], "r²SCAN+rVV10": [-0.92, 0.02, 13.0, 13.1, 13.1], "optB88-vdW": [-0.74, 0.05, 12.9, 12.9, 12.9], "RPBE": [-0.74, 0.04, 13.0, 13.0, 13.0], "bonds_at_the_saddle": "H–H 1.07 Å", "log10_prefactor": 13.3}, {"step": "H2* → H2(g)", "values": "as above"}], "dmpd*": [{"step": "dmpd* → CH3C(CH2)CC(CH2)CH3* + H*", "values": "as above"}], "(EtCp)*": [{"step": "(EtCp)* → cyclo[C(CHCH3)CHCHCHCH]* + H*", "rev-vdW-DF2": [-0.62, 0.0, 13.0, 13.1, 13.1], "r²SCAN+rVV10": [-0.72, 0.0, 13.0, 13.1, 13.1], "optB88-vdW": [-0.56, 0.07, 13.0, 13.1, 13.1], "RPBE": [-0.52, 0.06, 13.0, 13.1, 13.1], "bonds_at_the_saddle": "C–H 1.44 Å", "log10_prefactor": 13.1}, {"step": "(EtCp)* → cyclo[C(CH2CH2)CHCHCHCH]* + H*", "rev-vdW-DF2": [-0.31, 0.46, 9.1, 9.7, 10.1], "r²SCAN+rVV10": [-0.39, 0.47, 9.0, 9.6, 10.1], "optB88-vdW": [-0.23, 0.55, 8.1, 8.9, 9.5], "RPBE": [-0.12, 0.64, 7.1, 8.1, 8.7], "bonds_at_the_saddle": "C–H 1.56 Å", "log10_prefactor": 13.7}]}, "the_precursor_alone": {"about": "One dose and purge of the precursor on the clean face at 400 °C, in rev-vdW-DF2's simulation.", "gases_given_off_less_taken_up_per_nm2": {"H2(g)": 5.0, "Ru(EtCp)(dmpd)(g)": -0.59}, "left_on_each_nm2": {"C*": 4.1, "CCHCHC*": 0.59, "CCHCHCC*": 0.31, "C2*": 0.071}, "one_of_its_routes": "Ru(EtCp)(dmpd)(g) → Ru(s) + CCHCHCC* + CCHCHC* + 8 H2(g) + 5 C*", "steps": [{"step": "Ru(EtCp)(dmpd)(g) → Ru(EtCp)(dmpd)*", "values": "as above"}, {"step": "Ru(EtCp)(dmpd)* → Ru(cyclo[C(CHCH3)CHCHCHCH])(dmpd)* + H*", "values": "as above"}, {"step": "Ru(cyclo[C(CHCH3)CHCHCHCH])(dmpd)* → Ru(dmpd)* + cyclo[C(CHCH3)CHCHCHCH]*", "values": "as above"}, {"step": "Ru(dmpd)* → Ru* + dmpd*", "values": "as above"}, {"step": "dmpd* → CH3C(CH2)CC(CH2)CH3* + H*", "values": "as above"}, {"step": "CH3C(CH2)CC(CH2)CH3* → CH3C(CH)CC(CH2)CH3* + H*", "values": "as above"}, {"step": "CH3C(CH)CC(CH2)CH3* → CH3C(CH)CC(CH)CH3* + H*", "values": "as above"}, {"step": "CH3C(CH)CC(CH)CH3* → CH3C(C)CC(CH)CH3* + H*", "values": "as above"}, {"step": "cyclo[C(CHCH3)CHCHCHCH]* → cyclo[C(CHCH2)CHCHCHCH]* + H*", "values": "as above"}, {"step": "cyclo[C(CHCH2)CHCHCHCH]* → cyclo[C(CHCH)CHCHCHCH]* + H*", "values": "as above"}, {"step": "CH3C(C)CC(CH)CH3* → CH3C(C)CH* + CH3CC*", "values": "as above"}, {"step": "cyclo[C(CHCH)CHCHCHCH]* → cyclo[C(CHC)CHCHCHCH]* + H*", "values": "as above"}, {"step": "cyclo[C(CHC)CHCHCHCH]* → CHCHCHCHCCHC*", "values": "as above"}, {"step": "CHCHCHCHCCHC* → CCHCHCHCCHC* + H*", "values": "as above"}, {"step": "CCHCHCHCCHC* → CCHCCHCHCC* + H*", "values": "as above"}, {"step": "CCHCCHCHCC* → CHCCHCHCC* + C*", "values": "as above"}, {"step": "CHCCHCHCC* → CCHCHCC* + CH*", "values": "as above"}, {"step": "CH3C(C)CH* → CH3CC* + CH*", "values": "as above"}, {"step": "CH3CC* → CH3C* + C*", "times": "2", "values": "as above"}, {"step": "CH3C* → CH2C* + H*", "times": "2", "values": "as above"}, {"step": "CH2C* → CHC* + H*", "times": "2", "values": "as above"}, {"step": "2 CHC* → CCHCHC*", "values": "as above"}, {"step": "CH* → C* + H*", "times": "2", "rev-vdW-DF2": [-0.12, 0.9, 5.1, 6.6, 7.6], "r²SCAN+rVV10": [-0.23, 0.88, 5.3, 6.8, 7.8], "optB88-vdW": [-0.03, 1.01, 4.0, 5.7, 6.8], "RPBE": [-0.03, 0.97, 4.4, 6.0, 7.1], "bonds_at_the_saddle": "C–H 1.47 Å", "log10_prefactor": 14.5}, {"step": "2 H* → H2*, with no saddle by assumption", "times": "8", "values": "as above"}, {"step": "H2* → H2(g)", "times": "8", "values": "as above"}, {"step": "Ru* → Ru(s)", "values": "as above"}]}, "by_thermodynamics": {"about": "Each reactant's most favourable overall reaction by itself or with the film, whatever its rate, among the calculated solids and this network's gases, by rev-vdW-DF2's free energy at 300 °C.", "Ru(EtCp)(dmpd)": {"reaction": "Ru(EtCp)(dmpd)(g) → Ru(s) + 9 C(s) + 5 CH4(g)", "electronic energy, and free energy at 200, 300 and 400 °C with each gas at 1 bar, in eV": {"rev-vdW-DF2": [-5.27, -7.92, -8.41, -8.88], "r²SCAN+rVV10": [-5.35, -8.01, -8.5, -8.97], "optB88-vdW": [-5.42, -8.07, -8.56, -9.03], "RPBE": [-4.61, -7.27, -7.76, -8.23]}, "agreement": "The functionals agree on the sign at 300 °C, where they differ by up to 0.80 eV, or 10% of its mean size."}, "H2": "none"}, "decomposition_in_the_gas": {"method": "Single points in Gaussian bases in our DFT code, on PBE0-D3(BJ) structures, for the single steps that a search with the learned potential OrbMol-v2 found likeliest. Saddles have transition-state theory's rates, and bonds that break without one a ceiling, from rejoining at every collision. The rates are for 10 Pa of the vapour in 100 Pa of N2, and are forward ones alone, so less is lost where the products rejoin. Surfaces, chains and routes of several steps aren't counted, and can be far faster. Against 5 measured rates of silanes' and aluminium alkyls' eliminations at high pressure, the rates were off by a mean factor of 18.1 in ωB97M-V, 19.8 in PBE0-D3(BJ) and 86.0 in r²SCAN-D4. As free-energy barriers, in ωB97M-V, 8 differences between them of over 0.2 eV (0.68 on average) were 29% off, and 100% had the right sign. So ωB97M-V missed our pass mark (tenfold, with differences under 50% off and 85% right in sign). No transition metal's rate was checked, nor the slowing at low pressure. These rates aren't in the simulation.", "Ru(EtCp)(dmpd)": {"fastest_at_400_°C": "Ru(EtCp)(dmpd) → Ru(cyclo[C(CH2)CHCHCHCH])(dmpd) + CH3", "log10 of a ceiling on the calculated channels' forward rate per second at 200, 300 and 400 °C": {"ωB97M-V": [-18.6, -11.9, -7.2], "PBE0-D3(BJ)": [-16.9, -10.5, -6.0], "r²SCAN-D4": [-13.4, -7.6, -3.6], "ωB97M(2)": [-18.8, -12.1, -7.4]}}, "H2": {"fastest_at_400_°C": "H2 → 2 H", "log10 of a ceiling on the calculated channels' forward rate per second at 200, 300 and 400 °C": {"ωB97M-V": [-39.8, -31.6, -25.8], "PBE0-D3(BJ)": [-38.0, -30.1, -24.5], "r²SCAN-D4": [-39.4, -31.3, -25.6], "ωB97M(2)": [-39.8, -31.6, -25.8], "CCSD(T)": [-40.2, -31.9, -26.1]}}}}, "simulated_growth": {"about": "Simulated every 25 °C. Growth is the metal's atoms a nm² in the last cycle, and counts from 0.15. It's unlimited, as in chemical vapour deposition, if it's over 30 or if a dose of the precursor by itself still deposits over a quarter as much after 200 to 1,900 s of it, on the shared steps, which lack any traps or routes that this cycle's add. That deposit may then still be changing, by tenfold or more. What one reactant deposits otherwise is named at about that share, and etching is a net loss of the metal. Such rates assume an endless supply of gas. Self-limited growth needn't be saturated, since the cycle may clear the residues that stop a reactant by itself. A window is where growth is self-limited, the metal's share of the deposit is within 9 at.% of the film's, the precursor doesn't go on depositing with its residues, and no foreign solid is named. One is named only if it's favoured at the end of every dose (in unlimited growth, of the precursor's), among the elements and the incomplete set of compounds, nearly all binary, that were calculated. The face also has to hold over one atom a nm² of each of its foreign elements, even if only in whole ligands, so a solid may be favoured within a window too. Of several, the one that gains most for each of its atoms is named, though another may be more stable. All four functionals put every checked deposition from a halide, a carbonyl or RuO4 too far uphill, by about half of its enthalpy's mean size, so a lack of growth, or etching, may be false even where they agree.", "doubt": "The precursor's carbon has no sink in the model's main runs, so any that stays shuts the face, and limits the growth by assumption. A lack of deposition by the precursor alone, or a window's upper end, is therefore no sign that it's stable. In the other limit, if its carbon can also become graphite with no barrier, which may be too easy, the precursor alone first goes on depositing at 300 °C in rev-vdW-DF2. Only bare C atoms and chains become graphite, so any other fragments can jam the face, and delay that by over 100 K.", "rev-vdW-DF2": {"outcomes": {"50 to 650 °C": "no growth of Ru, with solid C favoured"}, "°C": [100, 150, 200, 250, 300, 350, 400], "Ru in a cycle": [0, 0, 0, 0, 0, 0.012, 0.04], "Ru from the precursor alone, with no sink for its carbon": [0, 0, 0, 0, 0, 0, 0], "Ru from the precursor alone, if its residues can form solids, and its carbon graphite, with no barrier": [0, 0.03, 0, 0, 0.2, 5.8, 49], "C left in broken ligands by its first dose": [18, 17, 14, 11, 9.8, 8.9, 8.3], "at_400_°C_where_the_cycles_give_no_growth": {"left_on_each_nm2": {"CCHCHCC*": 2.2, "CCHCHC*": 1.5, "C*": 0.37, "CCHCHCCHC*": 0.26}, "most_limiting_step": "C2H2* → C2H2(g), in the dose and purge of H2. Its barrier on the bare face is 3.41 eV. Made ten times faster both ways, it raises the growth a few cycles later from 0.04 to 0.067, the most of 29 tried that pile up no residue. Over the last 20 of 200 more cycles the mean growth is 0.067 with that haste, and 0.04 without."}}, "r²SCAN+rVV10": {"outcomes": {"50 to 650 °C": "no growth of Ru, with solid C favoured"}, "°C": [100, 150, 200, 250, 300, 350, 400], "Ru in a cycle": [0, 0, 0, 0, 0, 0.014, 0.04], "Ru from the precursor alone, with no sink for its carbon": [0, 0, 0, 0, 0, 0, 0], "Ru from the precursor alone, if its residues can form solids, and its carbon graphite, with no barrier": [0, 0, 0, 0, 0, 0.57, 5.5], "C left in broken ligands by its first dose": [19, 20, 18, 17, 15, 14, 13], "at_400_°C_where_the_cycles_give_no_growth": {"left_on_each_nm2": {"CCHCHC*": 2.6, "CCHCHCC*": 1.0, "CCHCHCCHC*": 0.42, "C*": 0.27}, "most_limiting_step": "CH2CH* + H* → C2H4*, in the dose and purge of H2. Its barrier on the bare face is 0.69 eV. Made ten times faster both ways, it raises the growth a few cycles later from 0.04 to 0.087, the most of 32 tried that pile up no residue. Over the last 20 of 200 more cycles the mean growth is 0.087 with that haste, and 0.04 without."}}, "optB88-vdW": {"outcomes": {"50 to 650 °C": "no growth of Ru, with solid C favoured"}, "°C": [100, 150, 200, 250, 300, 350, 400], "Ru in a cycle": [0, 0, 0, 0, 0, 0.0083, 0.013], "Ru from the precursor alone, with no sink for its carbon": [0, 0, 0, 0, 0, 0, 0], "Ru from the precursor alone, if its residues can form solids, and its carbon graphite, with no barrier": [0, 0, 0, 0, 1.8, 8.3, 110], "C left in broken ligands by its first dose": [18, 16, 14, 11, 8.1, 6.9, 6.3], "at_400_°C_where_the_cycles_give_no_growth": {"left_on_each_nm2": {"C*": 2.4, "CCHCHCC*": 1.7, "CCHCHC*": 0.5}, "most_limiting_step": "Ru(EtCp)(dmpd)* → Ru(cyclo[C(CHCH3)CHCHCHCH])(dmpd)* + H*, in the dose and purge of Ru(EtCp)(dmpd). Its barrier on the bare face is 0.50 eV. Made ten times faster both ways, it raises the growth a few cycles later from 0.012 to 0.058, the most of 5 tried that pile up no residue. Over the last 20 of 200 more cycles the mean growth is 0.057 with that haste, and 0.0096 without."}}, "RPBE": {"outcomes": {"50 to 650 °C": "no growth of Ru"}, "°C": [100, 150, 200, 250, 300, 350, 400], "Ru in a cycle": [0, 0, 0, 0, 0, 0, 0], "Ru from the precursor alone, with no sink for its carbon": [0, 0, 0, 0, 0, 0, 0], "Ru from the precursor alone, if its residues can form solids, and its carbon graphite, with no barrier": [0, 0, 0, 0, 0, 0, 0], "C left in broken ligands by its first dose": [0, 0, 0, 0, 0, 0, 0], "at_400_°C_where_the_cycles_give_no_growth": {"left_on_each_nm2": {}, "most_limiting_step": "Ru(EtCp)(dmpd)* → Ru(cyclo[C(CHCH3)CHCHCHCH])(dmpd)* + H*, in the dose and purge of Ru(EtCp)(dmpd). Its barrier on the bare face is 0.30 eV. Made ten times faster both ways, it raises the growth a few cycles later from 2.3e-07 to 1.8e-06, the most of 26 tried that pile up no residue. Over the last 20 of 200 more cycles the mean growth is 1.8e-06 with that haste, and 2.3e-07 without."}}, "rev-vdW-DF2, if every adsorbate crowds every other": {"50 to 650 °C": "no growth of Ru, with solid C favoured"}}, "one_simulated_cycle": {"about": "Cycle 15 of rev-vdW-DF2's simulation at 400 °C, on each nm². Only the largest amounts are given.", "doses": [{"dose": "Ru(EtCp)(dmpd)", "gases_given_off_less_taken_up": {"H2(g)": 0.33, "Ru(EtCp)(dmpd)(g)": -0.04}, "left_after_its_purge": {"CCHCHCC*": 2.5, "CCHCHC*": 1.3, "C*": 0.26, "CCHCHCCHC*": 0.2, "C2*": 0.059}}, {"dose": "H2", "gases_given_off_less_taken_up": {"H2(g)": -0.28, "C2H2(g)": 0.19, "C2H4(g)": 0.037, "CH3CCH(g)": 0.03, "CH4(g)": 0.016}, "left_after_its_purge": {"CCHCHCC*": 2.2, "CCHCHC*": 1.5, "C*": 0.37, "CCHCHCCHC*": 0.26, "C2*": 0.053}}]}, "simulated_window_up_to_400_°C": {"rev-vdW-DF2": "none", "r²SCAN+rVV10": "none", "optB88-vdW": "none", "RPBE": "none", "agreement": "No functional has one.", "rev-vdW-DF2, if every adsorbate crowds every other": "none"}}